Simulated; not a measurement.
{"formula": "NiPd2Zn4", "space_group": "I4/mmm", "property": "optical response and colour of a metal", "method": {"name": "r²SCAN", "program": "dft", "known_error": "In our tests on 21 metals, its reflectance near 633 nm missed the measured one by 4 percentage points in the median, but by 19 to 28 in copper, TiN and AuAl₂, and in an earlier test by 38 in VN."}, "notes": ["The spectrum is that of independent particles, without local fields or spin–orbit coupling. The free electrons' damping isn't calculated, but taken as 0.1 eV. The transitions between bands are smeared by 0.1 eV, and their lifetimes, which would smooth peaks and dips, are left out.", "A reflectance is a flat surface's at normal incidence, and the colour is that of its mirror reflection in daylight. They and ε are means over polarisations. The film is free-standing and has that mean ε, and the sunlight is AM1.5G. The sphere is far smaller than the wavelength, and a value for a range is a mean over photon energy.", "The lowest plasmon is taken as the first energy at which ε₁ rises through zero with an ε₂ under 2, or under 5 if that zero is sharp. The strongest peak of energy loss can lie far higher. Over 8 eV ε₁ often grazes zero, so the plasmon can be many eV wide, and another zero could have counted. Its energy hasn't been tested against measurement."], "structure": {"cell": {"a": 4.085, "c": 11.966}, "sites": [["Ni", "2a", 0, 0, 0], ["Pd", "4e", 0, 0, 0.2423], ["Zn", "8g", 0, 0.5, 0.1104]], "relaxed_in": "r²SCAN", "starting_structure": "a calculated one from the Alexandria database"}, "values": {"unscreened_plasma_energy_of_free_electrons_eV": 6.62, "least_unscreened_plasma_energy_over_polarisations_eV": 6.23, "polarisation_of_plasmon_and_onset": "along c", "lowest_plasmon_eV": 12.14, "interband_onset_eV": null, "reflectance_percent": {"450 nm": 49, "550 nm": 65, "633 nm": 68, "650 nm": 69}, "permittivity_at_633_nm": {"ε1": -12, "ε2": 14}, "interband_ε2": {"0.5 eV": 66, "0.75 eV": 28, "1 eV": 16, "1.25 eV": 15, "1.5 eV": 16, "2 eV": 13, "3 eV": 8.4, "5 eV": 5.7}, "plasmonic_quality_−ε1/ε2_at_633_nm": 0.85, "colour_CIELAB": {"L*": 84, "a*": -2, "b*": 13, "C*": 13}, "sunlight_absorbed_by_an_opaque_piece_percent": 30, "daylight_through_a_10_nm_film_percent": 35, "width_of_hyperbolic_range_eV": 0.0, "absorption_of_a_small_sphere_in_water_um2_per_um3": {"400 to 700 nm": 26, "700 to 1350 nm": 4.6}, "mean_interband_ε2_from_800_to_2500_nm": 24}, "ground_state": {"method": "r²SCAN", "program": "dft", "energy_above_hull_meV_per_atom": 76, "magnetic_order": "none"}, "notes_on_the_results": {"notes": ["The free electrons' plasma energy is 6.62 eV (6.2 across c and 7.3 along c). The plasmon is given for light polarised along c, where the crystal conducts best. That polarisation's ε₁ first rises through zero at 3.98 eV, but with an ε₂ of 6.5 that is too damped to count as a plasmon. The lowest zero that is sharp, or has little loss, is the plasmon at 12.14 eV.", "Up to 8 eV, the mean ε₂ of the transitions between bands has a local peak of 8.1 at 4.5 eV. For light polarised along c, the ε₂ of the transitions between bands is already over 1 at 0.3 eV, the lowest energy that is looked at, so no onset is given. A clear window, in which it stays under 1 just above the plasmon, is looked for only where the plasmon lies under 5 eV.", "The absorption of a small sphere of it in water has no strong, clear peak between 0.5 and 5 eV, but rises to 86 μm² per μm³ by 5 eV. The sphere's plasmon needs ε₁ near −3.5 and a small ε₂.", "From 7.06 eV to 7.79 eV, ε₁ is negative for one polarisation and positive for another, and that is the widest of several such stretches. But to count as hyperbolic it has to be larger in size than ε₂ in both, and no such range is 0.05 eV wide. Within that stretch it comes nearest at 7.60 eV, where ε is 0.26 + 3.3i across c and −0.24 + 3.1i along c."]}, "run_times": {"this_property": ["r²SCAN single point with independent-particle optics (7 atoms, 576 k-points, 100 bands, k·p interpolation between the k-points): 57 s on 4 vCPUs (AMD EPYC)."]}}